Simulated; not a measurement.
{"formula": "Sr3CrV2O9", "space_group": "P-3m1", "property": "magnetocrystalline anisotropy and orbital moments", "method": {"name": "r²SCAN with spin–orbit coupling, by second variation with a local stand-in for r²SCAN's exchange–correlation kernel in the spins' response", "program": "dft", "known_error": "On 20 ferromagnetic metals in our tests, given their measured structures and orders, it had the measured easy direction for 15 and the anisotropy constant within a factor of two for 10, but another order can reverse its sign."}, "notes": ["The finest k-mesh has 1,960 points, with 101 empty bands and a smearing of 0.1 eV.", "In the calculated order, spins are opposed in all of the Cr–V pairs at 3.82 Å and in none of the V–V pairs at 3.88 Å. The real crystal's pattern can be another.", "An element's sites are numbered as they come in the structure.", "The remaining notes are on the crystal's structure and ground state.", "r²SCAN+U can choose the wrong magnetic order, or give one to a crystal that really has none."], "caution": "The crystal's structure or ground state is in some doubt; see the notes after the results.", "structure": {"cell": {"a": 5.429, "c": 6.656}, "sites": [["Sr", "1a", 0, 0, 0], ["Sr", "2d", "1/3", "2/3", 0.3328], ["Cr", "1b", 0, 0, 0.5], ["V", "2d", "1/3", "2/3", 0.8287], ["O", "3e", 0.5, 0, 0], ["O", "6i", 0.1698, 0.8302, 0.6716]], "relaxed_in": "r²SCAN+U (U = 1 eV on Cr and 1 eV on V)", "starting_structure": "a calculated one from the Alexandria database"}, "values": {"anisotropy_constant_MJ_per_m3": null}, "ground_state": {"method": "r²SCAN+U", "program": "dft", "energy_above_hull_meV_per_atom": 40, "magnetic_order": "ferrimagnetic"}, "notes_on_the_results": {"notes": ["None of the figures below is given as a value, since it is an oxide or a halide that comes out as a metal, which is often false and then spoils the anisotropy.", "Spin–orbit coupling is added to the collinear state by second variation. In r²SCAN the spin moments within atomic spheres are Cr 2.21, V −0.34, O1 0.03 μB. This calculation leaves out the U, so its moments and gap differ from the ground state's. The net spin moment gives μ₀M = 0.14 T. The magnetic atoms are taken to be those of Cr and V.", "The spins come out lying in the plane at right angles to [−0.01 0.01 1]. Along [−0.01 0.01 1] they cost 0.0072 meV per magnetic atom more, so K = −0.0204 MJ/m³, to within about 0.0018 from the k-points and their smearing. The order has less symmetry than the crystal, and these directions are for one of its domains.", "Orbital moments within atomic spheres, in second variation, with the spins along [−0.01 0.01 1] and then along [110], and positive where parallel to the atom's spin: Cr −0.024 and −0.025; V −0.012 and −0.013 μB.", "The remaining notes are on the crystal's structure and ground state.", "The crystal comes out as a metal with its U, which suits insulators: a U favours moments, and an order of charges or orbitals that would open a gap can be missed."]}, "run_times": {"this_property": ["r²SCAN single point with force-theorem magnetic anisotropy, 2 runs (15 atoms, 245 k-points, spin-polarised): 57 s and 5.2 min (1,960-point k-mesh for the non-self-consistent bands) on 16 vCPUs (AMD EPYC).", "pymatgen, Ewald sums of magnetic dipoles: 1 s on 4 vCPUs (AMD EPYC).", "Together these used 99 vCPU-minutes."]}}